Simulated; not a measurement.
{"formula": "Mg2FeNbO6", "space_group": "R3", "property": "surface energy and band edges", "of": {"face": "(0 1 -1 2)", "terminations": ["2 O, with FeNb at 0.31 Å beneath it as cut", "2 O, with 2 Mg at 0.38 Å beneath it as cut"]}, "method": {"name": "r²SCAN+U (U = 2.5 eV on Fe) on a slab", "program": "dft"}, "notes": ["The cut breaks 7.1 Mg–O (2.03 to 2.06 Å), 3.5 Fe–O (1.93 Å) and 3.5 Nb–O (1.91 Å) bonds per nm², for the two new faces together.", "The slab's two sides differ, so its energy and stress are their means, and any pair of numbers is in the order of the terminations.", "With a U, the d or f electrons at a face may have several states, and no other was sought.", "The slab is bare and stoichiometric. A learned potential (PET-OMat) chose its cut.", "The remaining notes are on the crystal's structure and ground state.", "In our tests on oxides, the gap in r²SCAN with a U missed measured ones by 0.5 eV on average, and was about as often too wide as too narrow.", "r²SCAN+U can choose the wrong magnetic order, or give one to a crystal that really has none."], "caution": "Some of these results are doubtful; see the notes after them.", "values": {"mean_surface_energy_J_per_m2": null, "ionisation_energy_eV": null, "electron_affinity_eV": null}, "structure": {"cell": {"a": 5.14, "c": 13.893}, "sites": [["Mg", "3a", 0, 0, 0], ["Mg", "3a", 0, 0, 0.4965], ["Fe", "3a", 0, 0, 0.7126], ["Nb", "3a", 0, 0, 0.2086], ["O", "9b", 0.0366, 0.3481, 0.2705], ["O", "9b", 0.0411, 0.6827, 0.7724]], "relaxed_in": "r²SCAN+U (U = 2.5 eV on Fe)", "starting_structure": "a calculated one from the Alexandria database", "slab": {"atoms": 100, "thickness_A": 18.7, "surface_cell": {"a": 5.14, "b": 11.0, "gamma": 90.0}}}, "ground_state": {"method": "r²SCAN+U", "program": "dft", "energy_above_hull_meV_per_atom": 33, "magnetic_order": "antiferromagnetic"}, "notes_on_the_results": {"notes": ["As cut, the slab has an electric field inside, from a polar cut or from charge that passes between its sides, and it wasn't relaxed. Another termination of this face needn't have one. Such a field tilts a slab's levels, and makes its energy depend on its thickness. So its figures are unreliable, and none is given as a value."], "on_the_method": {"known_error": "None applies, since it gives no value."}}, "run_times": {"this_property": ["The learned potential PET-OMat, first guess at the structure, which DFT may not use (20 atoms): 8 s on 4 vCPUs (AMD EPYC).", "The learned potential PET-OMat, screening and relaxations of candidate slabs, 8 runs: from 9 s (at most 96 atoms) to 8.7 min (at most 200 atoms, 7 faces) on 16 vCPUs (AMD EPYC), summing to 25 min.", "r²SCAN+U single point, 21 runs (spin-polarised): from 8 s (20 atoms, 90 k-points) to 23 min (100 atoms, 55 k-points, cell with vacuum) on 16 vCPUs, summing to 94 min.", "r²SCAN+U single point, 3 runs (20 atoms, spin-polarised): from 28 s (48 k-points) to 74 s (56 k-points) on 4 vCPUs (Intel Xeon), summing to 2.4 min.", "r²SCAN+U single point (160 atoms, 44 k-points, spin-polarised, cell with vacuum): 27 min on 32 vCPUs (Intel Xeon).", "r²SCAN+U relaxation in a fixed cell, 2 runs (4 k-points, spin-polarised, cell with vacuum): 2.3 min (80 atoms, 6 steps) and 2.7 min (120 atoms, 8 steps) on 16 vCPUs (Intel Xeon).", "r²SCAN+U single point with band energies (120 atoms, 9 k-points, bands at 17 k-points, spin-polarised, cell with vacuum): 7.3 min on 16 vCPUs (Intel Xeon).", "r²SCAN+U single point with band energies (20 atoms, 32 k-points, bands at 1 k-point, spin-polarised): 12 s on 4 vCPUs (Intel Xeon).", "HSE06 single point with band energies (20 atoms, 32 k-points, bands at 5 k-points, spin-polarised): 2.1 min on 16 vCPUs (AMD EPYC).", "HSE06 single point (80 atoms, 4 k-points, spin-polarised, cell with vacuum): 7.2 min on 16 vCPUs (Intel Xeon).", "Together these used 52 vCPU-hours.", "These runs were for 7 cuts of its faces together."]}}